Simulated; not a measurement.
{"material": "amorphous Ta₅₈Ti₃₀Nb₁₂ oxide", "family": "optical oxide films and glasses", "design": {"base": "Ta", "second": "Nb", "second_percent": 12, "third": "Ti", "third_percent": 30, "fourth": null, "fourth_percent": 0}, "nominal_atomic_percent": {"Nb": 3.58, "O": 70.15, "Ta": 17.31, "Ti": 8.96}, "method": "One cell of this glass, which learned potentials quenched from the melt and DFT then relaxed. One cell's values scatter about the glass's. Springs kept the hot anions from pairing. So fast a quench leaves more disorder than a real glass has, and the composition may really crystallise or unmix. VASP then calculated the cells in r²SCAN+rVV10 at one k-point, without spin. A cell counts as relaxed if no force is over 0.15 eV/Å. A learned potential proposes how the ions follow a strain or a field, and directions in which it slides are pinned. That can leave one cell's modulus a fifth too high. The moduli are Voigt's averages, an upper bound. Neighbours are counted within 1.32 times the cation's usual distance to its three nearest anions, and their means are over the cations. The mean bond length averages each kind of bond's median. The formation energy is from the elements' crystals and molecules, whose runs had their own cutoff and k-meshes, with no correction. The electrons' responses are plain r²SCAN's. The spectrum is of independent electrons on a finer mesh, with the empty bands raised by HSE06's shift. Tauc's line is fitted where α is 30,000 to 200,000 per cm, and no gap is given where it ends well below the cells' lowest transitions. The index is at 633 nm, from ε∞ in a finite field, with that spectrum's dispersion.", "check_against_measurements": {"summary": "Against measurements on dense films and bulk glasses of oxides and oxynitrides, this method's mean error, and its root-mean-square error in a change, were: density 1% low and 5% (45 cases); Young's modulus 18% low and 21% (29 cases); index 1% high and 3% (34 cases); dielectric constant κ 3% low and 37% (76 cases); Tauc gap 13% low and 23% (31 cases, and 1 with no value). Over amorphous materials of all sorts, they were 1% high and 2% for 50 bond lengths, and 1% high and 13% for 53 coordination numbers. No formation energy or thermal conductivity was compared.", "properties": {"density": {"bar": "met", "least_change_taken_as_resolved": "12%"}, "Young's modulus": {"bar": "missed, with an error in a change of 21% (23% among films), against a bar of 11% and 64% for predicting no change", "least_change_taken_as_resolved": "26%"}, "refractive index": {"bar": "missed, with an error in a change of 4.1% among films, against a bar of 3.5% and 19% for predicting no change", "least_change_taken_as_resolved": "7%"}, "dielectric constant κ": {"bar": "missed, with an error in a change of 37% (45% among films), against a bar of 15% and 90% for predicting no change", "least_change_taken_as_resolved": "57%"}, "Tauc gap": {"bar": "missed, with an error in a change of 23%, against a bar of 9% and 39% for predicting no change", "least_change_taken_as_resolved": "26%"}, "mean bond length": {"bar": "missed, with an error in a change of 2.7% among films, against a bar of 2% and 22% for predicting no change", "least_change_taken_as_resolved": "4%"}, "mean coordination number": {"bar": "missed, with an error in a change of 13% (15% among films), against a bar of 10% and 69% for predicting no change", "least_change_taken_as_resolved": "17%"}}}, "atoms_in_the_cell": {"Nb": 4, "O": 73, "Ta": 18, "Ti": 9}, "density_g_per_cm3": 6.307, "youngs_modulus_gpa": 84.603, "mean_coordination": 5.452, "mean_bond_length_angstrom": 1.947, "formation_energy_ev_per_atom": -3.062, "static_dielectric_constant": 19.666, "refractive_index": 2.2, "tauc_gap_ev": 4.284, "bulk_modulus_gpa": 53.861, "shear_modulus_gpa": 34.164, "electronic_dielectric_constant": 4.612, "hse06_gap_between_levels_at_gamma_ev": 4.394, "failures": [], "structure_from_the_learned_potential": {"cubic_cell_side_angstrom": 11.245, "positions_angstrom": {"Nb": [[9.578, 7.495, 4.807], [10.618, 11.125, 1.232], [9.411, 1.833, 7.352], [4.615, 9.751, 0.024]], "O": [[1.957, 4.077, 2.497], [5.519, 6.665, 9.073], [5.58, 9.569, 2.24], [7.73, 5.237, 7.672], [11.199, 8.373, 4.518], [5.794, 1.266, 2.697], [2.369, 6.756, 5.378], [7.86, 1.963, 8.371], [6.101, 3.555, 5.896], [1.766, 1.513, 4.055], [10.112, 5.913, 9.393], [10.395, 0.767, 3.413], [6.637, 8.598, 7.424], [2.327, 5.465, 11.229], [3.945, 4.759, 7.358], [2.752, 9.73, 10.953], [8.646, 8.643, 5.986], [8.537, 7.884, 3.301], [10.022, 3.7, 7.691], [2.485, 0.419, 6.49], [6.894, 2.457, 0.608], [4.198, 9.482, 6.806], [9.689, 5.798, 3.316], [0.466, 10.218, 2.494], [10.965, 5.668, 0.657], [6.397, 9.645, 5.123], [3.297, 8.323, 2.912], [0.749, 1.234, 0.724], [7.972, 11.053, 3.477], [4.866, 9.416, 9.422], [9.257, 3.345, 10.326], [1.193, 5.497, 8.324], [2.069, 9.784, 4.549], [8.535, 0.417, 6.156], [4.643, 3.266, 2.161], [0.018, 11.139, 5.929], [7.608, 5.26, 10.337], [9.183, 9.824, 0.844], [6.543, 10.509, 11.13], [6.651, 6.793, 1.518], [5.836, 3.704, 8.704], [10.454, 5.959, 5.871], [7.545, 7.956, 10.505], [7.831, 6.286, 5.085], [9.251, 1.195, 1.0], [3.348, 2.74, 0.155], [6.293, 4.726, 3.549], [4.783, 7.913, 0.417], [1.886, 1.024, 9.15], [4.031, 5.975, 2.381], [1.062, 6.591, 2.873], [7.619, 2.402, 4.028], [5.454, 6.674, 6.435], [10.38, 3.406, 1.795], [0.926, 7.578, 10.228], [5.267, 1.357, 10.183], [4.36, 1.716, 7.525], [5.951, 7.354, 3.859], [10.707, 0.969, 8.256], [0.128, 3.995, 4.177], [8.44, 10.202, 8.772], [6.181, 0.056, 7.481], [9.89, 2.516, 5.58], [1.21, 9.723, 8.249], [8.102, 4.634, 1.753], [5.045, 5.004, 0.075], [4.215, 0.184, 0.965], [3.156, 7.363, 8.02], [1.56, 4.086, 6.082], [11.221, 10.324, 10.807], [4.988, 0.578, 4.828], [0.81, 3.616, 10.19], [3.866, 3.364, 4.582]], "Ta": [[8.74, 3.049, 0.808], [0.644, 5.716, 10.228], [6.264, 6.378, 10.779], [5.771, 3.04, 3.965], [5.946, 4.902, 7.178], [11.156, 5.02, 2.424], [5.903, 1.849, 8.566], [7.643, 6.037, 2.971], [5.126, 1.836, 0.898], [1.82, 7.883, 4.002], [6.172, 10.728, 3.569], [0.803, 11.117, 4.252], [4.346, 0.061, 6.502], [8.067, 9.673, 10.599], [2.04, 3.336, 4.284], [1.7, 2.102, 10.636], [2.533, 5.872, 7.118], [3.548, 4.699, 1.173]], "Ti": [[6.71, 7.726, 5.547], [8.902, 1.18, 4.409], [4.835, 8.194, 8.064], [8.896, 4.727, 9.049], [1.247, 9.329, 10.048], [10.872, 4.265, 6.018], [4.905, 7.641, 2.397], [1.066, 0.109, 7.599], [7.642, 10.08, 7.111]]}}, "structure_relaxed_by_dft": {"cubic_cell_side_angstrom": 11.123, "positions_angstrom": {"Nb": [[9.486, 7.472, 4.694], [10.311, 11.069, 1.355], [9.325, 1.84, 7.443], [4.52, 9.839, 10.967]], "O": [[1.88, 4.043, 2.389], [5.515, 6.55, 9.0], [5.765, 9.448, 2.355], [7.554, 5.148, 7.699], [11.117, 8.38, 4.409], [6.051, 1.383, 2.527], [2.39, 6.655, 5.222], [7.737, 1.814, 8.418], [5.981, 3.454, 5.949], [1.88, 1.477, 3.908], [9.96, 6.006, 9.276], [10.352, 0.831, 3.301], [6.593, 8.417, 7.345], [2.319, 5.476, 11.079], [3.784, 4.599, 7.443], [2.607, 9.857, 10.801], [8.552, 8.644, 5.845], [8.421, 7.78, 3.214], [9.876, 3.751, 7.606], [2.666, 0.266, 6.363], [6.654, 2.37, 0.091], [4.157, 9.195, 6.586], [9.506, 5.674, 3.231], [0.528, 10.128, 2.372], [10.803, 5.705, 0.583], [6.128, 9.815, 5.204], [3.228, 8.332, 2.663], [0.565, 1.086, 0.43], [8.084, 10.83, 3.651], [4.666, 9.414, 9.155], [9.265, 3.225, 10.065], [1.035, 5.52, 8.108], [2.173, 9.668, 4.458], [8.526, 0.433, 6.23], [4.566, 3.201, 2.177], [0.099, 11.09, 5.806], [7.594, 5.028, 10.44], [8.95, 9.753, 1.256], [6.638, 10.249, 10.866], [6.526, 6.69, 1.547], [5.666, 3.491, 8.776], [10.358, 5.965, 5.742], [7.728, 7.752, 10.484], [7.75, 6.252, 5.088], [8.919, 1.257, 1.03], [3.253, 2.689, 0.168], [6.167, 4.677, 3.687], [4.84, 8.03, 0.321], [1.994, 1.158, 8.887], [3.984, 5.979, 2.369], [0.985, 6.551, 2.761], [7.554, 2.318, 4.213], [5.318, 6.481, 6.396], [10.171, 3.419, 1.586], [0.979, 7.603, 10.092], [4.836, 0.88, 10.124], [4.467, 1.556, 7.386], [5.827, 7.342, 3.878], [10.69, 0.989, 8.224], [0.098, 3.94, 4.091], [8.519, 9.956, 8.678], [6.18, 11.039, 7.539], [9.886, 2.471, 5.621], [1.161, 9.682, 8.212], [7.81, 4.398, 1.847], [5.02, 4.975, 0.088], [4.237, 0.109, 1.234], [3.079, 7.231, 7.976], [1.525, 4.003, 6.009], [10.526, 10.032, 10.614], [5.03, 0.872, 4.681], [0.805, 3.667, 10.002], [3.802, 3.468, 4.558]], "Ta": [[8.476, 3.071, 0.612], [0.644, 5.733, 10.071], [6.293, 6.319, 10.689], [5.656, 2.942, 4.005], [5.76, 4.735, 7.265], [11.001, 4.93, 2.318], [5.8, 1.632, 8.679], [7.496, 5.909, 3.013], [5.011, 1.787, 0.865], [1.832, 7.802, 3.849], [6.266, 10.764, 3.521], [0.9, 10.974, 4.122], [4.568, 11.032, 6.306], [8.276, 9.485, 10.58], [2.0, 3.308, 4.193], [1.633, 2.103, 10.419], [2.474, 5.792, 6.99], [3.517, 4.694, 1.173]], "Ti": [[6.551, 7.593, 5.549], [8.911, 1.204, 4.491], [4.734, 8.075, 7.933], [8.82, 4.737, 8.975], [1.03, 9.367, 10.003], [10.748, 4.258, 5.961], [4.889, 7.697, 2.311], [1.192, 0.143, 7.426], [7.69, 9.909, 7.098]]}}, "run_times": ["melt and quench on the learned potential PET-MAD-S 1.6 (with VASP's single points, to correct its pressure), 6 runs (97 to 104 atoms): 5,306 to 13,087 s each on 4 vCPUs (AMD EPYC, Intel Xeon).", "r²SCAN+rVV10 relaxation in VASP, 6 runs (97 to 104 atoms): 868 to 2,042 s each on 16 vCPUs (AMD EPYC, Intel Xeon).", "r²SCAN response to a field in VASP, 4 runs (97 to 104 atoms): 990 to 3,643 s each on 16 vCPUs (AMD EPYC, Intel Xeon).", "r²SCAN+rVV10 force constants in VASP, 4 runs (97 to 104 atoms): 815 to 1,814 s each on 16 vCPUs (AMD EPYC).", "r²SCAN+rVV10 elastic constants in VASP, 6 runs (97 to 104 atoms): 947 to 2,274 s each on 16 vCPUs (AMD EPYC, Intel Xeon).", "HSE06 levels in VASP, 4 runs (97 to 104 atoms): 180 to 545 s each on 16 vCPUs (AMD EPYC, Intel Xeon).", "r²SCAN optical spectrum in VASP, 4 runs (97 to 104 atoms): 545 to 1,532 s each on 16 vCPUs (AMD EPYC, Intel Xeon)."]}